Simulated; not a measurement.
{"formula": "SrPt2GaGe", "space_group": "P4/nmm", "property": "Bader charges", "method": {"name": "r²SCAN, with Bader's analysis of the density", "program": "our DFT code", "known_error": "In our tests on over 100 crystals, our DFT code's and VASP's mean charges of an element differed by 0.01 e in the median, and by about 0.3 e at most, in perchlorates, where our DFT code's match a calculation with all the electrons."}, "notes": ["Sites are numbered by element in the order of the structure's list, and are given only where an element's atoms differ by 0.05 e or more.", "A Bader charge is not an oxidation state: in a salt it's usually smaller, and in an alloy it also counts how the atoms share the space.", "Our own script averages the atoms' charges, and gives any maximum of the density on a bond between two like atoms of a non-metal or metalloid to those atoms.", "Electrons between the atoms, as in an electride, count as an atom's unless the density has a maximum there.", "The values leave out spin–orbit coupling."], "caution": "The crystal's structure or ground state is in some doubt; see the notes after the results.", "structure": {"origin_choice": 2, "cell": {"a": 4.453, "c": 9.971}, "sites": [["Sr", "2c", 0.25, 0.25, 0.2497], ["Pt", "2a", 0.75, 0.25, 0], ["Pt", "2c", 0.25, 0.25, 0.6212], ["Ga", "2c", 0.25, 0.25, 0.8763], ["Ge", "2b", 0.75, 0.25, 0.5]], "relaxed_in": "r²SCAN", "starting_structure": "a calculated one from the Open Quantum Materials Database"}, "values": {"mean_charges_e": {"Sr": 1.44, "Pt": -1.13, "Ga": 0.51, "Ge": 0.31}, "charges_of_unlike_sites_e": {"Pt1": -0.99, "Pt2": -1.27}, "mean_basin_volumes_Å3": {"Sr": 17.7, "Pt": 25.0, "Ga": 14.6, "Ge": 16.6}}, "ground_state": {"method": "r²SCAN", "program": "our DFT code", "energy_above_hull_meV_per_atom": 15, "magnetic_order": "none"}, "notes_on_the_results": {"notes": ["The remaining notes are on the crystal's structure and ground state.", "Another structure of this formula, one from OQMD in space group P4/nmm too but with its atoms arranged differently, lies 15 meV per atom below the crystal."]}, "run_times": {"this_property": ["Our DFT code, r²SCAN single point with Bader charges (10 atoms, 432 k-points): 23 s on 4 vCPUs (AMD EPYC)."]}}